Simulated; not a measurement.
{"formula": "Ca2Pd2Ag", "space_group": "C2/c", "property": "optical response and colour of a metal", "method": {"name": "r²SCAN", "program": "dft", "known_error": "In our tests on 21 metals, its reflectance near 633 nm missed the measured one by 4 percentage points in the median, but by 19 to 28 in copper, TiN and AuAl₂, and in an earlier test by 38 in VN."}, "notes": ["The spectrum is that of independent particles, without local fields or spin–orbit coupling. The free electrons' damping isn't calculated, but taken as 0.1 eV. The transitions between bands are smeared by 0.1 eV, and their lifetimes, which would smooth peaks and dips, are left out.", "A reflectance is a flat surface's at normal incidence, and the colour is that of its mirror reflection in daylight. They and ε are means over polarisations. The film is free-standing and has that mean ε, and the sunlight is AM1.5G. The sphere is far smaller than the wavelength, and a value for a range is a mean over photon energy.", "r²SCAN puts the filled d bands of Ag too high, so any transitions from them begin too low, in a true metal by some tenths of an eV.", "The lowest plasmon is taken as the first energy at which ε₁ rises through zero with an ε₂ under 2, or under 5 if that zero is sharp. The strongest peak of energy loss can lie far higher. Over 8 eV ε₁ often grazes zero, so the plasmon can be many eV wide, and another zero could have counted. Its energy hasn't been tested against measurement."], "caution": "The crystal's structure or ground state is in some doubt; see the notes after the results.", "structure": {"cell": {"a": 9.907, "b": 5.558, "c": 8.182, "beta": 105.95}, "sites": [["Ca", "8f", 0.1503, 0.1473, 0.1507], ["Pd", "8f", 0.1313, 0.365, 0.5001], ["Ag", "4e", 0, 0.6808, 0.25]], "relaxed_in": "r²SCAN", "starting_structure": "a calculated one from the Alexandria database"}, "values": {"unscreened_plasma_energy_of_free_electrons_eV": 4.1, "least_unscreened_plasma_energy_over_polarisations_eV": 3.69, "polarisation_of_plasmon_and_onset": "in the direction in which the crystal conducts best", "lowest_plasmon_eV": 8.07, "interband_onset_eV": null, "reflectance_percent": {"450 nm": 46, "550 nm": 50, "633 nm": 54, "650 nm": 55}, "permittivity_at_633_nm": {"ε1": -4.3, "ε2": 12}, "interband_ε2": {"0.5 eV": 54, "0.75 eV": 36, "1 eV": 23, "1.25 eV": 21, "1.5 eV": 17, "2 eV": 12, "3 eV": 7.8, "5 eV": 4.7}, "plasmonic_quality_−ε1/ε2_at_633_nm": 0.35, "colour_CIELAB": {"L*": 76, "a*": 3, "b*": 5, "C*": 6}, "sunlight_absorbed_by_an_opaque_piece_percent": 42, "daylight_through_a_10_nm_film_percent": 39, "width_of_hyperbolic_range_eV": 0.0, "absorption_of_a_small_sphere_in_water_um2_per_um3": {"400 to 700 nm": 27, "700 to 1350 nm": 7.3}, "mean_interband_ε2_from_800_to_2500_nm": 29}, "ground_state": {"method": "r²SCAN", "program": "dft", "energy_above_hull_meV_per_atom": 13, "magnetic_order": "none"}, "notes_on_the_results": {"notes": ["The free electrons' plasma energy is 4.10 eV (4.5 at 19° from a, 4.1 along b and 3.7 at 35° from c). The plasmon is given for light polarised in the direction in which the crystal conducts best. With the transitions between bands, the lowest plasmon lies at 8.07 eV, where that polarisation's ε₁ rises through zero and ε₂, with the free electrons' part, is 1.3.", "For light polarised in the direction in which the crystal conducts best, the ε₂ of the transitions between bands is already over 1 at 0.3 eV, the lowest energy that is looked at, so no onset is given. A clear window, in which it stays under 1 just above the plasmon, is looked for only where the plasmon lies under 5 eV.", "At 633 nm, depending on the polarisation, the reflectance runs from 52 to 59%, a contrast of 7 points.", "The absorption of a small sphere of it in water has no strong, clear peak between 0.5 and 5 eV, but rises to 107 μm² per μm³ by 5 eV. The sphere's plasmon needs ε₁ near −3.5 and a small ε₂.", "From 3.41 eV to 4.61 eV, ε₁ is negative for one polarisation and positive for another, and that is the widest of several such stretches. But to count as hyperbolic it has to be larger in size than ε₂ in both, and no such range is 0.05 eV wide. Within that stretch it comes nearest at 4.32 eV, where ε is −1.5 + 4.4i at 27° from a and 1.1 + 6.0i at 43° from c.", "The remaining notes are on the crystal's structure and ground state.", "The crystal lies 13 meV per atom above another structure of this formula, one from the Materials Project in space group Immm."]}, "run_times": {"this_property": ["r²SCAN single point with independent-particle optics (10 atoms, 300 k-points, 150-point k-mesh for the optics, 179 bands, k·p interpolation between the k-points): 2.9 min on 16 vCPUs (Intel Xeon)."]}}